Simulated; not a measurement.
{"formula": "PbMnIn2Br6", "space_group": "P2_1/c", "property": "magnetic ground state among collinear orders", "method": {"name": "r²SCAN+U+rVV10 (U = 1.7 eV on Mn)", "program": "dft", "known_error": "On oxides and halides with a U in our tests, it told rightly whether a magnet has a net moment or is an antiferromagnet in 158 of 184, missed measured ordered moments by 0.3 μB on average, and gave an order to 10 of 11 that really have none. Its competing phases and elements may have used any of our builds. Put on one zero, their energies agreed within 0.13 meV per atom in nine of ten, but about one magnetic run in fifty ended in another state."}, "notes": ["The moments are spins alone, and a site's is that within a sphere whose radius is about 0.4 of its atom's shortest bond.", "The values with spin–orbit coupling rest on a further run, with no atom moved and the spins started along c. All the others leave it out.", "In our tests on five chlorides and bromides, the gap in r²SCAN with a U was up to 1.5 eV too narrow.", "With spin–orbit coupling a gap in r²SCAN+U+rVV10 is usually too narrow, so it needn't be nearer the real one than the gap without."], "caution": "Some of these results are doubtful; see the notes after them.", "values": {"magnetic_order": "antiferromagnetic", "kind_of_order_is_decided_in_this_method": true, "net_moment_μB_per_formula_unit": 0.0, "site_moments_μB": {"Mn": [4.55, -4.55]}, "with_spin_orbit": {"sizes_of_spin_moments_μB": {"Mn": 4.55}}, "without_it_on_the_same_k_points": {"sizes_of_spin_moments_μB": {"Mn": 4.55}}, "list_of_orders": [{"order": "the ground state's order (spins opposed in all of the Mn–Mn pairs at 7.17 Å and none at 7.59 Å)", "energy_meV_per_magnetic_atom": -1.8}, {"order": "spins opposed in all of the Mn–Mn pairs at 7.17 Å and all at 7.59 Å", "energy_meV_per_magnetic_atom": -1.8}, {"order": "spins opposed in none of the Mn–Mn pairs at 7.17 Å and half at 7.59 Å", "energy_meV_per_magnetic_atom": -1.3}, {"order": "spins opposed in none of the Mn–Mn pairs at 7.17 Å and all at 7.59 Å", "energy_meV_per_magnetic_atom": -0.5}, {"order": "parallel spins", "energy_meV_per_magnetic_atom": 0}]}, "structure": {"cell": {"a": 7.171, "b": 8.071, "c": 12.866, "beta": 122.57}, "sites": [["Pb", "2a", 0, 0, 0], ["Mn", "2d", 0.5, 0, 0.5], ["In", "4e", 0.2088, 0.0929, 0.7483], ["Br", "4e", 0.1378, 0.1678, 0.4546], ["Br", "4e", 0.2921, 0.7049, 0.4478], ["Br", "4e", 0.3806, 0.0275, 0.2633]], "relaxed_in": "r²SCAN+U+rVV10 (U = 1.7 eV on Mn)", "starting_structure": "a calculated one from the Alexandria database"}, "ground_state": {"method": "r²SCAN+U+rVV10", "program": "dft", "energy_above_hull_meV_per_atom": 40}, "notes_on_the_results": {"notes": ["By their coarse meshes of k-points, the list's energies can be several meV off.", "Spins are opposed in all of the Mn–Mn pairs at 7.17 Å and in none at 7.59 Å. The spins form alternating (100) layers, 6.0 Å apart. With its spins parallel, the net moment is 5.00 μB per formula unit, which counts the spin outside the spheres too. The spins lie 7.2 Å or more apart and hardly couple, so they would be paramagnetic at all but the lowest temperatures.", "This is the lowest state found from six collinear starts. The list's distances and energies, per Mn, are from rougher runs with fewer k-points, on the structure relaxed from parallel spins. With the full k-points, and relaxed only where that promised a gain, this state lies 1.8 meV per Mn below parallel spins. Relaxing this order promised next to no gain, so its structure is the one to which the parallel start relaxed. The list leaves out further states, from −0.2 up.", "The ground state's band edges weren't searched for again with spin–orbit coupling, so its gap with that may be too wide."]}}